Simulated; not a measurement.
{"formula": "Sr2AgAu4Sb3", "space_group": "P-4m2", "property": "Mössbauer parameters", "of": {"nucleus": "197Au"}, "method": {"name": "r²SCAN+rVV10", "program": "dft", "known_error": "Those of linear gold(I) were 11 to 38% too small, and those of square-planar gold(III) up to 1.9 mm/s off, most of all where the measured one is near zero."}, "notes": ["Spin–orbit coupling is left out, which can move the gradients at and beside Au and Sb. In our tests it moved some heavy elements' by next to nothing, and Bi's in Bi₂Se₃ by over half.", "The line was fitted to shifts from −1.47 to +2.45 mm/s, so one outside that range may be further off."], "structure": {"cell": {"a": 4.596, "c": 11.529}, "sites": [["Sr", "2g", 0, 0.5, 0.2535], ["Ag", "1a", 0, 0, 0], ["Au", "1c", 0.5, 0.5, 0.5], ["Au", "1d", 0, 0, 0.5], ["Au", "2g", 0, 0.5, 0.8651], ["Sb", "1b", 0.5, 0.5, 0], ["Sb", "2g", 0, 0.5, 0.6361]], "relaxed_in": "r²SCAN+rVV10", "starting_structure": "a calculated one from the Alexandria database"}, "values": {"sites": {"Au1": {"isomer_shift_mm_per_s": null, "quadrupole_splitting_mm_per_s": -1.04, "Vzz_1e21_V_per_m2": -9.8, "asymmetry": 0, "Vzz_axis": "along c"}, "Au2": {"isomer_shift_mm_per_s": null, "quadrupole_splitting_mm_per_s": -0.69, "Vzz_1e21_V_per_m2": -6.55, "asymmetry": 0, "Vzz_axis": "along c"}, "Au3": {"isomer_shift_mm_per_s": null, "quadrupole_splitting_mm_per_s": 1.81, "Vzz_1e21_V_per_m2": 16.7, "asymmetry": 0.36, "Vzz_axis": "at right angles to c"}}}, "ground_state": {"method": "r²SCAN+rVV10", "program": "dft", "energy_above_hull_meV_per_atom": 74, "magnetic_order": "none"}, "notes_on_the_results": {"notes": ["The parameters are for atoms at rest. Velocities are for the γ ray of 77.3 keV. The splitting has the sign of eQVzz, for the ground level's tabulated quadrupole moment Q of +547 mb (Stone, IAEA, INDC(NDS)-0833, 2021). A site's number counts its element's sites in the structure's order.", "At Au1 the isomer shift comes out as +0.89 mm/s.", "At Au2 the isomer shift comes out as +0.97 mm/s.", "At Au3 the isomer shift comes out as +2.91 mm/s.", "By Löwdin's projections in the DFT code, Au1's d orbitals hold 9.71 electrons, and dxy + dx²−y² − (dxz + dyz)/2 − dz² is +0.03, with z along the axis of Vzz; Au2's d orbitals hold 9.71 electrons, and dxy + dx²−y² − (dxz + dyz)/2 − dz² is +0.02, with z along the axis of Vzz; Au3's d orbitals hold 9.68 electrons, and dxy + dx²−y² − (dxz + dyz)/2 − dz² is −0.02, with z along the axis of Vzz. These counts move charge from anions to cations, so they compare only between sites with like neighbours, and to about 0.03 electron. A positive imbalance makes Vzz more positive, but uneven p orbitals, which aren't counted, often outweigh it.", "The isomer shift is against a source in Pt, from the density at the nucleus by a straight line that is fitted to the measured shifts of 12 sites. It misses those by nearly a fifth of their range, so the shift isn't given as a value."]}, "run_times": {"this_property": ["r²SCAN+rVV10 single point with electric field gradients (10 atoms, 1,620 k-points): 5.3 min on 4 vCPUs (Intel Xeon).", "r²SCAN+rVV10 single point with electric field gradients on a coarser k-mesh as a check (10 atoms, 768 k-points): 1.9 min on 4 vCPUs (Intel Xeon).", "r²SCAN+rVV10 single point (10 atoms, 384 k-points): 68 s on 4 vCPUs (Intel Xeon).", "Together these used 33 vCPU-minutes."]}}